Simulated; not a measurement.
{"formula": "Ba2ZrSe2S2", "space_group": "I4/mmm", "property": "band gap under pressure", "method": {"name": "r²SCAN+rVV10, from cells of slightly less and more volume with the shape and atoms relaxed, at 0 K", "program": "dft", "known_error": "In our tests of r²SCAN on nine mostly stiff crystals without moments, the gap's dE/d ln V was on average 1.0 eV from the measured one and its dE/dP 7 meV per GPa, though a soft crystal's error per GPa can be many times that."}, "caution": "Some of these results are doubtful; see the notes after them.", "values": {"gap_slope_with_pressure_meV_per_GPa": null, "gap_slope_with_log_volume_eV": null, "least_direct_gap_slope_with_log_volume_eV": 2.57, "hydrostatic_bulk_modulus_GPa": 58.3}, "structure": {"cell": {"a": 4.973, "c": 16.377}, "sites": [["Ba", "4e", 0, 0, 0.3614], ["Zr", "2a", 0, 0, 0], ["Se", "4e", 0, 0, 0.1654], ["S", "4c", 0, 0.5, 0]], "relaxed_in": "r²SCAN+rVV10", "starting_structure": "a calculated one, made by putting other elements into a structure from the Materials Project or the Crystallography Open Database and relaxing it with the learned potential PET-OMat"}, "ground_state": {"method": "r²SCAN+rVV10", "program": "dft", "energy_above_hull_meV_per_atom": 0, "band_gap_eV": 0.73, "magnetic_order": "none"}, "notes_on_the_results": {"notes": ["With 2% less and more volume (steps of 0.02 in ln V), and the shape and atoms relaxed, the pressure changes by +1.22 and −1.11 GPa, which is a bulk modulus of 58.3 GPa. Each 1% of volume changes a by 0.30% and c by 0.39%.", "The r²SCAN+rVV10 gap changes by −54 meV when squeezed and by +39 meV when stretched. Those make no single slope, as the top of the valence bands moves to another k-point when stretched. The squeezed side alone gives a dE/d ln V of 2.68 eV and the stretched side 1.95, and neither counts as a result.", "The least direct gap changes by −54 meV when squeezed and by +49 meV when stretched, so its dE/d ln V is 2.57 eV and its dE/dP is −44.1 meV per GPa.", "The remaining notes are on the crystal's structure and ground state.", "At its size, the gap in r²SCAN+rVV10 is typically 20 to 40% too narrow, by our tests, and can be under half the real one."]}, "run_times": {"this_property": ["r²SCAN+rVV10 relaxation in a fixed cell, 5 runs (7 atoms, 243 k-points): from 7 s (2 steps) to 14 s (4 steps) on 16 vCPUs (AMD EPYC), summing to 47 s.", "r²SCAN+rVV10 single point with band energies, 3 runs (7 atoms, 147 k-points, bands at 29 k-points): 10 to 12 s each on 4 vCPUs (AMD EPYC), summing to 33 s.", "Together these used 15 vCPU-minutes."]}}